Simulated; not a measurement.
{"formula": "La3Rh7Sb4", "space_group": "C2/m", "property": "electric field gradients and quadrupole couplings", "method": {"name": "r²SCAN", "program": "dft", "known_error": "In our tests on 74 crystals, 83 quadrupole couplings of various elements lay typically 10% from the measured ones, and within 25% four times in five, though small ones can be far off."}, "notes": ["The gradients are for atoms at rest. Vzz is the tensor's principal value of largest size. A coupling is the size of eQVzz/h, for the isotope's tabulated quadrupole moment Q (Stone, IAEA, INDC(NDS)-0833, 2021). A site's number counts its element's sites in the structure's order.", "Spin–orbit coupling is left out, which can move the gradients at and beside Sb. In our tests it moved some heavy elements' by next to nothing, and Bi's in Bi₂Se₃ by over half."], "caution": "Some of these results are doubtful; see the notes after them.", "structure": {"cell": {"a": 16.384, "b": 4.359, "c": 9.752, "beta": 125.3}, "sites": [["La", "2a", 0, 0, 0], ["La", "4i", 0.336, 0, 0.3251], ["Rh", "2c", 0, 0, 0.5], ["Rh", "4i", 0.1309, 0, 0.8613], ["Rh", "4i", 0.3021, 0, 0.6599], ["Rh", "4i", 0.4982, 0, 0.719], ["Sb", "4i", 0.1181, 0, 0.3892], ["Sb", "4i", 0.3261, 0, 0.9586]], "relaxed_in": "r²SCAN", "starting_structure": "a calculated one from the Alexandria database"}, "values": {"sites": {"La1": {"Vzz_1e21_V_per_m2": -12.8, "asymmetry": 0.25, "isotope": "139La", "quadrupole_coupling_size_MHz": 63.7, "highest_NQR_line_MHz": 13.6}, "La2": {"Vzz_1e21_V_per_m2": 4.35, "asymmetry": 0.89, "isotope": "139La", "quadrupole_coupling_size_MHz": 21.7, "highest_NQR_line_MHz": 4.25}, "Rh1": {"Vzz_1e21_V_per_m2": -5.09, "asymmetry": 0.48}, "Rh2": {"Vzz_1e21_V_per_m2": -8.18, "asymmetry": 0.81}, "Rh3": {"Vzz_1e21_V_per_m2": -3.46, "asymmetry": 0.05}, "Rh4": {"Vzz_1e21_V_per_m2": -6.13, "asymmetry": 0.13}, "Sb1": {"Vzz_1e21_V_per_m2": 4.19, "asymmetry": 0.19, "Vzz_axis": "at 60° to its shortest bond (to Rh)", "isotope": "121Sb", "quadrupole_coupling_size_MHz": 55.1, "highest_NQR_line_MHz": 16.4}, "Sb2": {"Vzz_1e21_V_per_m2": 8.65, "asymmetry": 0.44, "Vzz_axis": "along a", "isotope": "121Sb", "quadrupole_coupling_size_MHz": 114, "highest_NQR_line_MHz": 32.9}}}, "ground_state": {"method": "r²SCAN", "program": "dft", "energy_above_hull_meV_per_atom": 27, "magnetic_order": "none"}, "notes_on_the_results": {"notes": ["By Löwdin's projections, Sb1's p orbital along the axis of Vzz holds 1.13 electrons, and the two across it 1.13 each on average; Sb2's p orbital along the axis of Vzz holds 1.10 electrons, and the two across it 1.14 each on average. These counts move charge from anions to cations, so they compare only between sites with like neighbours, and to about 0.03 electron. In our tests an imbalance of under 0.2 electron followed the gradient poorly.", "At La1, La2, Rh1, Rh2, Rh3 and Rh4, a coarser mesh of k-points may change the gradient by up to a quarter, or by 0.04 × 10²¹ V/m² where it is small.", "Where the asymmetry is near 1, Vzz's sign and axis say little."]}, "run_times": {"this_property": ["r²SCAN single point with electric field gradients, 2 runs (14 atoms): 20 s (324 k-points) and 55 s (675 k-points) on 16 vCPUs (Intel Xeon).", "r²SCAN single point (14 atoms, 324 k-points): 41 s on 16 vCPUs (Intel Xeon).", "Together these used 31 vCPU-minutes."]}}